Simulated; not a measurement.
{"material": "Pnma NiSi(001) on P-3m1 Ti₂O(01-11)", "family": "joints between two conductors", "design": {"substrate": "Ti2O", "film": "NiSi", "fit": 1}, "method": "One abrupt interface between two stoichiometric slabs in vacuum, at 0 K, with the film strained to the substrate. Indices are on the axes of each space group's standard setting. Each crystal was relaxed beforehand in r²SCAN+rVV10 in VASP. The learned potential PET-MAD ranked its faces and endings, and with D3 chose the arrangement, and but for magnetic metals and some other magnets set the film's thinning and inner displacements and each slab's far face, which DFT holds as they are. r²SCAN+rVV10 in our DFT code (PAW, 480 eV, dipole correction) relaxed up to 6 Å on each side of the interface, and the same atoms of each slab alone, for up to three pairs of endings. The values are those of the pair with the highest work of separation less the cost of its two cuts, which is the potential's less what the bare slabs gain in DFT.", "check_against_measurements": {"summary": "The works were compared with published values for 30 pairs. The 6 pairs of solid elements, whose values rest on estimated surface energies, were 0.27 J/m² off (root mean square), but the 24 of a metal on a carbide, nitride or boride, mostly measured as liquid drops and then raised by 28% (the median by which the solid metals' calculated surface energies exceed their liquids' measured surface tensions), were 1.3 J/m² too high on average, and their differences hardly beat predicting none (1.15 against 1.26 J/m²). The work functions of 41 faces, nearly all of elements, were 0.31 eV off, and 0.11 eV too low on average. Works between other compounds, and the distance, are unchecked. About a fifth of the library was added after this comparison: most of its magnets, ordered alloys and semimetals, every crystal of over 24 atoms, and those with Pr, Nd or a noble gas.", "properties": {"work of separation": {"bar": "missed, with an error in a change of 1.18 J/m², against a bar of 0.45 and 1.44 for predicting no change", "least_change_taken_as_resolved": "1.45 J/m²"}, "contact potential": {"bar": "missed, with an error in a change of 0.41 eV, against a bar of 0.30 and 0.82 for predicting no change", "least_change_taken_as_resolved": "0.45 eV"}}}, "warnings": ["Nothing tests how far the two crystals would react in time, or whether this interface could be grown. Other faces, endings or oxygen contents can give very different values."], "substrate": {"formula": "Ti2O", "space_group": "P-3m1", "lattice_lengths_A": [2.948, 2.948, 4.814], "face": "(01-11)", "cells_in_the_ending": 1, "outer_planes_before_relaxing": "Ti₂O, Ti₂O at 2.4 Å", "on_the_relaxed_bare_face": "each element's outermost atom lies at a depth of 0.0 Å for O and 0.1 Å for Ti", "bare_work_function_eV": 3.58}, "film": {"formula": "NiSi", "space_group": "Pnma", "lattice_lengths_A": [5.109, 3.329, 5.567], "face": "(001)", "cells_in_the_ending": 1, "outer_planes_before_relaxing": "Si, Ni at 0.6 Å, Ni at 1.3 Å, Si at 1.9 Å", "on_the_relaxed_bare_face": "each element's outermost atom lies at a depth of 0.0 Å for Si and 0.7 Å for Ni", "note": "The lattice lengths are the unstrained crystal's, and the bare levels the strained film's.", "bare_work_function_eV": 4.71}, "fit": "6 cells of NiSi(001) on 6 of Ti₂O(01-11), with [110] along [2-1-10], in 96.4 Å² and 228 atoms; the film is strained by −2.0% and −3.6% in the plane and +3.7% along its normal", "values": {"work_of_separation_J_per_m2": 3.2, "shortest_distance_across_A": 2.35, "contact_potential_eV": 1.13}, "standard_errors": {}, "definitions": {"work_of_separation_J_per_m2": "The energy to part the interface into two relaxed slabs, with the film still strained.", "shortest_distance_across_A": "The shortest distance between an atom of the substrate and one of the film.", "contact_potential_eV": "The film's work function less the substrate's, on the bare faces that join."}, "search": ["the learned potential PET-MAD, with D3's dispersion, relaxed 32 placings, and has a work of separation of 3.44 J/m² for this one", "Ti₂O ends, before relaxing and in one cell of its face, in Ti₂O, Ti₂O at 2.4 Å", "NiSi ends, before relaxing and in one cell of its face, in Si, Ni at 0.6 Å, Ni at 1.3 Å, Si at 1.9 Å"], "other_endings": [], "bonding": "shortest distance across 2.35 Å (Si–O, the film's atom first); contacts within 1.17 times their covalent radii and 0.7 Å of both atoms' shortest: Si–Ti 19.7 per nm² at 2.39–3.15 Å, Ni–Ti 20.8 per nm² at 2.64–3.15 Å", "structure": {"cell_A": [[-5.896, 0.0, 0.0], [-1.474, -16.346, 0.0], [0.0, 0.0, 40.32]], "symbols": "Ti O Ti Ti O Ti Ti O Ti Ti O Ti Ti O Ti Ti O Ti Ti O Ti Ti O Ti Ti O Ti Ti O Ti Ti O Ti Ti O Ti Ti O Ti Ti O Ti Ti O Ti Ti O Ti Ti O Ti Ti O Ti Ti O Ti Ti O Ti Ti O Ti Ti O Ti Ti O Ti Ti O Ti Ti O Ti Ti O Ti Ti O Ti Ti O Ti Ti O Ti Ti O Ti Ti O Ti Ti O Ti Ti O Ti Ti O Ti Ti O Ti Ti O Ti Si Ni Ni Si Si Ni Ni Si Si Ni Ni Si Si Ni Ni Si Si Ni Ni Si Si Ni Ni Si Si Ni Ni Si Si Ni Ni Si Si Ni Ni Si Si Ni Ni Si Si Ni Ni Si Si Ni Ni Si Si Ni Ni Si Si Ni Ni Si Si Ni Ni Si Si Ni Ni Si Si Ni Ni Si Si Ni Ni Si Si Ni Ni Si Si Ni Ni Si Si Ni Ni Si Si Ni Ni Si Si Ni Ni Si Si Ni Ni Si Si Ni Ni Si Si Ni Ni Si Si Ni Ni Si Si Ni Ni Si Si Ni Ni Si Si Ni Ni Si", "substrate_atoms": 108, "positions_from_the_learned_potential_A": [[-4.42, -8.82, 6.97], [-2.94, -10.24, 6.88], [-2.95, -6.31, 7.22], [-2.95, -10.05, 9.11], [-2.95, -6.13, 9.28], [-4.43, -7.64, 9.41], [-2.95, -5.77, 11.37], [-4.42, -7.31, 11.5], [-2.95, -8.85, 11.65], [-4.42, -6.96, 13.61], [-2.95, -8.49, 13.73], [-4.43, -10.02, 13.86], [-2.96, -8.16, 15.83], [-4.44, -9.68, 15.95], [-4.4, -5.78, 16.08], [-4.46, -9.47, 18.02], [-5.91, -10.89, 18.0], [-2.9, -6.91, 18.28], [-2.94, -3.38, 6.97], [-1.47, -4.79, 6.88], [-1.48, -0.86, 7.22], [-1.47, -4.61, 9.11], [-1.48, -0.68, 9.28], [-2.95, -2.19, 9.41], [-1.47, -0.32, 11.37], [-2.95, -1.86, 11.5], [-1.47, -3.4, 11.65], [-2.95, -1.51, 13.61], [-1.47, -3.04, 13.76], [-2.95, -4.58, 13.86], [-1.48, -2.76, 15.89], [-2.94, -4.26, 15.9], [-2.97, -0.34, 16.11], [-2.89, -4.05, 18.92], [-4.28, -5.45, 18.02], [-1.6, -1.42, 18.28], [-2.94, -14.27, 6.97], [-1.47, -15.69, 6.88], [-1.48, -11.76, 7.22], [-1.47, -15.5, 9.11], [-1.48, -11.58, 9.28], [-2.95, -13.09, 9.41], [-1.47, -11.22, 11.37], [-2.95, -12.76, 11.5], [-1.47, -14.3, 11.65], [-2.95, -12.41, 13.61], [-1.48, -13.94, 13.78], [-2.95, -15.46, 13.9], [-1.48, -13.63, 15.92], [-2.95, -15.14, 16.09], [-2.97, -11.24, 16.08], [-2.88, -14.86, 18.38], [-3.01, -0.04, 18.12], [-1.52, -12.21, 18.39], [-1.47, -8.82, 6.97], [-5.89, -10.24, 6.88], [-5.9, -6.31, 7.22], [-5.9, -10.05, 9.11], [-5.9, -6.13, 9.28], [-1.48, -7.64, 9.41], [-5.9, -5.77, 11.37], [-1.47, -7.31, 11.5], [-5.9, -8.85, 11.65], [-1.47, -6.96, 13.61], [-5.9, -8.49, 13.75], [-1.48, -10.02, 13.86], [-5.91, -8.14, 15.87], [-1.49, -9.68, 15.97], [-1.46, -5.76, 16.1], [-1.52, -9.42, 18.06], [-3.06, -10.93, 18.07], [-5.84, -6.97, 18.45], [-5.89, -3.38, 6.97], [-4.42, -4.79, 6.88], [-4.42, -0.86, 7.22], [-4.42, -4.61, 9.11], [-4.42, -0.68, 9.28], [-5.9, -2.19, 9.41], [-4.42, -0.32, 11.37], [-5.9, -1.86, 11.5], [-4.42, -3.4, 11.65], [-5.9, -1.51, 13.61], [-4.42, -3.04, 13.8], [-5.89, -4.56, 13.89], [-4.37, -2.74, 16.02], [-5.87, -4.22, 16.07], [-5.9, -0.36, 16.11], [-5.87, -4.12, 18.27], [-1.5, -5.47, 18.11], [-4.61, -1.45, 18.83], [-5.89, -14.27, 6.97], [-4.42, -15.69, 6.88], [-4.42, -11.76, 7.22], [-4.42, -15.5, 9.11], [-4.42, -11.58, 9.28], [-5.9, -13.09, 9.41], [-4.42, -11.22, 11.37], [-5.9, -12.76, 11.5], [-4.42, -14.3, 11.65], [-5.9, -12.41, 13.61], [-4.42, -13.94, 13.78], [-5.9, -15.47, 13.9], [-4.41, -13.64, 15.94], [-5.9, -15.14, 16.06], [-5.92, -11.25, 16.05], [-5.85, -14.92, 18.19], [-0.02, -0.04, 18.09], [-4.51, -12.36, 18.47], [-3.38, -4.07, 33.44], [-1.26, -4.62, 32.85], [-5.04, -3.23, 32.19], [-1.28, -2.71, 31.61], [-1.95, -5.07, 30.68], [-4.11, -4.55, 30.0], [-2.01, -3.19, 29.38], [-5.75, -3.7, 28.69], [-3.37, -4.07, 27.83], [-1.22, -4.59, 27.15], [-5.02, -3.22, 26.49], [-1.28, -2.71, 25.82], [-1.94, -5.06, 24.96], [-4.08, -4.52, 24.33], [-1.99, -3.14, 23.66], [-5.69, -3.64, 22.97], [-3.34, -4.17, 22.18], [-1.26, -4.4, 21.52], [-4.75, -3.45, 20.68], [-0.83, -2.68, 20.16], [-5.1, -1.35, 33.44], [-2.98, -1.89, 32.85], [-0.86, -0.51, 32.19], [-4.47, -16.33, 31.61], [-3.67, -2.34, 30.68], [-5.83, -1.83, 30.0], [-3.73, -0.46, 29.38], [-1.57, -0.98, 28.69], [-5.09, -1.35, 27.83], [-2.94, -1.86, 27.15], [-0.85, -0.5, 26.49], [-4.48, -16.33, 25.82], [-3.67, -2.31, 24.96], [-5.81, -1.78, 24.24], [-3.71, -0.48, 23.58], [-1.56, -0.98, 22.85], [-4.94, -1.44, 21.89], [-2.77, -2.05, 21.18], [-0.78, -0.5, 20.77], [-4.29, -16.2, 20.43], [-2.39, -14.97, 33.44], [-6.17, -15.51, 32.85], [-4.05, -14.13, 32.19], [-6.19, -13.61, 31.61], [-6.86, -15.97, 30.68], [-3.12, -15.45, 30.0], [-6.92, -14.08, 29.38], [-4.76, -14.6, 28.69], [-2.39, -14.97, 27.83], [-6.13, -15.48, 27.15], [-4.04, -14.12, 26.49], [-6.2, -13.61, 25.82], [-6.85, -15.96, 24.94], [-3.12, -15.46, 24.21], [-6.96, -14.11, 23.6], [-4.8, -14.63, 22.9], [-2.44, -14.81, 21.88], [-6.16, -15.54, 21.37], [-4.27, -13.95, 20.6], [-6.53, -13.66, 20.2], [-4.11, -12.24, 33.44], [-2.0, -12.79, 32.85], [-5.77, -11.41, 32.19], [-2.02, -10.88, 31.61], [-2.68, -13.24, 30.68], [-4.84, -12.73, 30.0], [-2.74, -11.36, 29.38], [-6.48, -11.87, 28.69], [-4.11, -12.25, 27.83], [-1.95, -12.76, 27.15], [-5.76, -11.4, 26.49], [-2.02, -10.88, 25.82], [-2.69, -13.23, 24.93], [-4.86, -12.75, 24.29], [-2.8, -11.3, 23.64], [-6.58, -11.89, 22.98], [-4.19, -12.28, 22.17], [-2.17, -12.5, 21.33], [-5.76, -11.61, 20.82], [-1.7, -10.45, 20.44], [-5.83, -9.52, 33.44], [-3.72, -10.06, 32.85], [-1.6, -8.68, 32.19], [-3.74, -8.16, 31.61], [-4.4, -10.52, 30.68], [-6.56, -10.0, 30.0], [-4.46, -8.63, 29.38], [-2.31, -9.15, 28.69], [-5.83, -9.52, 27.83], [-3.67, -10.04, 27.15], [-1.58, -8.67, 26.49], [-3.74, -8.16, 25.82], [-4.44, -10.52, 24.97], [-6.6, -9.95, 24.23], [-4.44, -8.73, 23.62], [-2.28, -9.09, 22.8], [-5.84, -9.56, 21.94], [-3.68, -10.13, 21.41], [-1.67, -8.22, 20.53], [-3.96, -8.2, 20.16], [-1.66, -6.79, 33.44], [-5.44, -7.34, 32.85], [-3.32, -5.96, 32.19], [-5.46, -5.43, 31.61], [-6.12, -7.79, 30.68], [-2.39, -7.28, 30.0], [-6.18, -5.91, 29.38], [-4.03, -6.42, 28.69], [-1.65, -6.8, 27.83], [-5.39, -7.31, 27.15], [-3.3, -5.95, 26.49], [-5.46, -5.44, 25.82], [-6.06, -7.8, 24.94], [-2.31, -7.33, 24.31], [-6.17, -5.86, 23.68], [-4.0, -6.47, 23.1], [-1.63, -6.65, 22.13], [-5.4, -7.37, 21.67], [-3.33, -6.03, 20.87], [-5.54, -5.52, 20.52]], "relaxed_positions_A": [[-4.42, -8.82, 6.97], [-2.94, -10.24, 6.88], [-2.95, -6.31, 7.22], [-2.95, -10.05, 9.11], [-2.95, -6.13, 9.28], [-4.43, -7.64, 9.41], [-2.95, -5.77, 11.37], [-4.42, -7.31, 11.5], [-2.95, -8.85, 11.65], [-4.42, -6.96, 13.61], [-2.95, -8.5, 13.75], [-4.43, -10.02, 13.88], [-2.95, -8.14, 15.84], [-4.44, -9.69, 15.97], [-4.4, -5.78, 16.1], [-4.45, -9.45, 18.01], [-5.88, -10.87, 18.03], [-2.87, -6.9, 18.32], [-2.94, -3.38, 6.97], [-1.47, -4.79, 6.88], [-1.48, -0.86, 7.22], [-1.47, -4.61, 9.11], [-1.48, -0.68, 9.28], [-2.95, -2.19, 9.41], [-1.47, -0.32, 11.37], [-2.95, -1.86, 11.5], [-1.47, -3.4, 11.65], [-2.95, -1.51, 13.61], [-1.46, -3.05, 13.77], [-2.94, -4.59, 13.87], [-1.5, -2.76, 15.9], [-2.94, -4.26, 15.92], [-2.98, -0.36, 16.11], [-2.91, -4.07, 18.95], [-4.28, -5.46, 18.05], [-1.59, -1.41, 18.28], [-2.94, -14.27, 6.97], [-1.47, -15.69, 6.88], [-1.48, -11.76, 7.22], [-1.47, -15.5, 9.11], [-1.48, -11.58, 9.28], [-2.95, -13.09, 9.41], [-1.47, -11.22, 11.37], [-2.95, -12.76, 11.5], [-1.47, -14.3, 11.65], [-2.95, -12.41, 13.61], [-1.48, -13.95, 13.78], [-2.95, -15.48, 13.9], [-1.48, -13.62, 15.93], [-2.95, -15.14, 16.07], [-2.96, -11.25, 16.1], [-2.88, -14.88, 18.4], [-3.01, -0.01, 18.1], [-1.49, -12.2, 18.44], [-1.47, -8.82, 6.97], [-5.89, -10.24, 6.88], [-5.9, -6.31, 7.22], [-5.9, -10.05, 9.11], [-5.9, -6.13, 9.28], [-1.48, -7.64, 9.41], [-5.9, -5.77, 11.37], [-1.47, -7.31, 11.5], [-5.9, -8.85, 11.65], [-1.47, -6.96, 13.61], [-5.9, -8.5, 13.76], [-1.48, -10.03, 13.88], [-5.91, -8.12, 15.88], [-1.49, -9.68, 15.98], [-1.45, -5.77, 16.11], [-1.51, -9.44, 18.08], [-3.06, -10.91, 18.09], [-5.81, -6.94, 18.49], [-5.89, -3.38, 6.97], [-4.42, -4.79, 6.88], [-4.42, -0.86, 7.22], [-4.42, -4.61, 9.11], [-4.42, -0.68, 9.28], [-5.9, -2.19, 9.41], [-4.42, -0.32, 11.37], [-5.9, -1.86, 11.5], [-4.42, -3.4, 11.65], [-5.9, -1.51, 13.61], [-4.42, -3.05, 13.79], [-5.88, -4.57, 13.9], [-4.37, -2.73, 16.02], [-5.87, -4.24, 16.08], [-5.9, -0.37, 16.11], [-5.88, -4.11, 18.24], [-1.52, -5.47, 18.15], [-4.6, -1.46, 18.79], [-5.89, -14.27, 6.97], [-4.42, -15.69, 6.88], [-4.42, -11.76, 7.22], [-4.42, -15.5, 9.11], [-4.42, -11.58, 9.28], [-5.9, -13.09, 9.41], [-4.42, -11.22, 11.37], [-5.9, -12.76, 11.5], [-4.42, -14.3, 11.65], [-5.9, -12.41, 13.61], [-4.42, -13.95, 13.79], [-5.9, -15.47, 13.9], [-4.4, -13.62, 15.94], [-5.91, -15.14, 16.06], [-5.91, -11.26, 16.07], [-5.87, -14.9, 18.17], [-0.0, -0.02, 18.08], [-4.49, -12.34, 18.53], [-3.39, -4.08, 33.48], [-1.27, -4.63, 32.89], [-5.05, -3.25, 32.23], [-1.29, -2.72, 31.65], [-1.96, -5.08, 30.72], [-4.12, -4.57, 30.04], [-2.02, -3.2, 29.42], [-5.76, -3.71, 28.73], [-3.38, -4.09, 27.87], [-1.23, -4.6, 27.19], [-5.03, -3.24, 26.53], [-1.29, -2.73, 25.86], [-1.96, -5.07, 24.99], [-4.11, -4.53, 24.37], [-2.01, -3.14, 23.68], [-5.7, -3.63, 22.99], [-3.35, -4.2, 22.22], [-1.29, -4.37, 21.54], [-4.75, -3.45, 20.74], [-0.81, -2.66, 20.15], [-5.11, -1.36, 33.48], [-2.99, -1.91, 32.89], [-0.87, -0.52, 32.23], [-4.49, -16.34, 31.65], [-3.68, -2.36, 30.72], [-5.84, -1.84, 30.04], [-3.74, -0.48, 29.42], [-1.58, -0.99, 28.73], [-5.1, -1.36, 27.87], [-2.95, -1.88, 27.19], [-0.86, -0.51, 26.53], [-4.49, -16.35, 25.86], [-3.68, -2.32, 24.99], [-5.84, -1.78, 24.29], [-3.71, -0.52, 23.6], [-1.54, -0.98, 22.87], [-4.93, -1.44, 21.88], [-2.75, -2.08, 21.19], [-0.78, -0.48, 20.79], [-4.29, -16.22, 20.43], [-2.4, -14.98, 33.48], [-6.18, -15.53, 32.89], [-4.06, -14.15, 32.23], [-6.21, -13.62, 31.65], [-6.87, -15.98, 30.72], [-3.13, -15.47, 30.04], [-6.93, -14.1, 29.42], [-4.78, -14.61, 28.73], [-2.4, -14.98, 27.87], [-6.14, -15.5, 27.19], [-4.05, -14.14, 26.53], [-6.21, -13.62, 25.86], [-6.85, -15.97, 24.95], [-3.12, -15.49, 24.27], [-6.97, -14.1, 23.64], [-4.8, -14.66, 22.96], [-2.42, -14.83, 21.93], [-6.14, -15.55, 21.4], [-4.24, -13.96, 20.64], [-6.51, -13.69, 20.22], [-4.12, -12.26, 33.48], [-2.01, -12.8, 32.89], [-5.78, -11.42, 32.23], [-2.03, -10.9, 31.65], [-2.69, -13.26, 30.72], [-4.85, -12.74, 30.04], [-2.75, -11.37, 29.42], [-6.5, -11.89, 28.73], [-4.12, -12.26, 27.87], [-1.96, -12.77, 27.19], [-5.77, -11.41, 26.53], [-2.03, -10.9, 25.86], [-2.69, -13.25, 24.97], [-4.86, -12.77, 24.34], [-2.79, -11.31, 23.67], [-6.56, -11.88, 23.02], [-4.18, -12.32, 22.23], [-2.16, -12.53, 21.37], [-5.72, -11.68, 20.86], [-1.65, -10.5, 20.45], [-5.84, -9.53, 33.48], [-3.73, -10.08, 32.89], [-1.61, -8.7, 32.23], [-3.75, -8.17, 31.65], [-4.41, -10.53, 30.72], [-6.57, -10.02, 30.04], [-4.47, -8.65, 29.42], [-2.32, -9.16, 28.73], [-5.84, -9.54, 27.87], [-3.68, -10.05, 27.19], [-1.59, -8.69, 26.53], [-3.75, -8.17, 25.86], [-4.45, -10.53, 24.99], [-6.63, -9.94, 24.26], [-4.46, -8.74, 23.64], [-2.28, -9.1, 22.81], [-5.79, -9.56, 21.89], [-3.65, -10.19, 21.42], [-1.7, -8.29, 20.55], [-3.99, -8.23, 20.19], [-1.67, -6.81, 33.48], [-5.45, -7.35, 32.89], [-3.33, -5.97, 32.23], [-5.47, -5.45, 31.65], [-6.13, -7.81, 30.72], [-2.4, -7.29, 30.04], [-6.19, -5.92, 29.42], [-4.04, -6.44, 28.73], [-1.66, -6.81, 27.87], [-5.4, -7.33, 27.19], [-3.31, -5.96, 26.53], [-5.47, -5.45, 25.86], [-6.08, -7.79, 24.96], [-2.33, -7.36, 24.33], [-6.2, -5.86, 23.69], [-4.03, -6.49, 23.12], [-1.65, -6.65, 22.1], [-5.43, -7.35, 21.66], [-3.38, -6.04, 20.88], [-5.57, -5.48, 20.53]], "largest_force_eV_per_A": 0.038}, "run_times": ["structure search with the learned potential PET-MAD and D3 (228 atoms): 238 s on 16 vCPUs (Intel Xeon).", "r²SCAN+rVV10 relaxation of a slab in our DFT code, 3 runs (108 to 228 atoms): 342 to 1,274 s each on 16 vCPUs (Intel Xeon).", "r²SCAN+rVV10 single point of a slab in our DFT code (228 atoms): 270 s on 60 vCPUs (AMD EPYC).", "r²SCAN+rVV10 single point of a slab in our DFT code, 2 runs (108 to 120 atoms): 152 to 172 s each on 16 vCPUs (Intel Xeon)."]}